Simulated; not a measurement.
{"material": "amorphous SiO₂/largely crystalline HfO₂ with an oxide layer of Y", "family": "dipole layers between amorphous silica and largely crystalline hafnia", "design": {"dopant": "Y", "codopant": null, "share": 50}, "added_cations_1e14_per_cm2": {"Y": 7.26}, "method": "Learned potentials made this structure. NEP89 quenched the two films, and PET-MAD relaxed them, and then, with every mass set to 25 u, melted the middle of the stack at 5000 K, held it at 3200 K for 4.5 ps, cooled it to 1400 K in 9 ps and then to 100 K, and relaxed it. r²SCAN at 500 eV (PAW, Γ point, dipole correction) then relaxed it for up to 12 steps, towards 0.12 eV/Å. Atoms tagged 0 stayed where the potentials put them, and those tagged 2 moved as one body. The undoped stacks' and crystalline oxides' values were calculated beforehand in the DFT code, with the same PAW files. A threshold shift is the vacuum step of a blank, which is the same stack with a layer of HfO₂, less this stack's.", "check_against_measurements": "This method missed its check: for six elements, differences between mean shifts were 0.32 V off, where 0.25 was allowed and predicting no change gives 0.44. That supports a large change's direction, and not its size. The other quantities are unchecked. Measured with Y alone, in other stacks: −0.14 V for 0.1 nm of its oxide, and −0.22 V for 0.7 nm (Zheng et al., IEEE Transactions on Electron Devices, 2022).", "limits": "There is no silicon channel, gate metal or fixed charge, and the layer was put at the interface by hand. The potentials have no explicit long-range electrostatics. PET-MAD's energies favour large dipoles more than r²SCAN's do, so it probably exaggerates differences between layers. The slab's free faces can set its gap. The melt's height is fixed by an assumed volume for each oxide, which the added thickness mostly repeats.", "note": "This is one small glass. Its step scatters from glass to glass by 0.6 to 1.2 V, depending on the layer, so only the mean of many is a prediction. A state's shares are as the DFT code divides it among the atoms, and another division would give other shares.", "zero_of_the_shifts": "The blank only adds HfO₂ to HfO₂, which should shift nothing, yet its vacuum step lies 0.26 ± 0.05 V from that of the stack with no layer, for an unknown cause. So the zero of these shifts is unsure by about that much, and those from the blank were mostly more negative than the measured ones.", "threshold_shift_of_all_cells_V": {"mean": -0.468, "standard_error": 0.07, "cells": 128, "mean_from_the_stack_with_no_layer": -0.203}, "r2SCAN": {"vacuum_step_hafnia_less_silica_eV": -1.72, "slab_gap_eV": 4.443, "highest_filled_state_shares": {"O": 0.96, "Si": 0.01, "Hf": 0.02, "Y": 0.01}, "lowest_empty_state_shares": {"O": 0.4, "Si": 0.0, "Hf": 0.6, "Y": 0.0}, "threshold_shift_V": -0.186, "largest_force_left_eV_per_angstrom": 0.085, "dopants": {"Y": {"effective_coordination_number": 5.56, "oxygen_bond_angstrom": 2.269, "share_of_its_oxygens_on_Si": 0.48, "share_of_its_oxygens_on_Hf": 0.52}}, "Si_O_Si_bridges": 40, "oxygens_on_one_Si": 16, "O_O_bonds": 0}, "structure_from_the_learned_potentials": {"cell_angstrom": [10.5, 10.5, 29.0], "elements": "O O O O O Si O Si O O O O Si O Si O Si O Si O O O O Si O Si Si Si O Si O O O Si O Si Si O Si Si O O Si O O Si O Si O O O O O O O Si Si O O O O Si O O O O O O Si O O Si O Hf O O O O Hf Hf O O Hf O O Hf O O Hf O Hf O O O O O Hf O Hf O O O O O O O Hf O O O Hf Hf Hf O O Hf O Hf Hf O O O Hf Hf Hf O O O O O O Hf Hf Hf O O Hf O O O O O O Hf O O O Y Y O O Y O Y Y O O Y O O Y Y O O", "tags": "00010111010101100110000000010110111000000010110111001100010111111011110112222121121122112121222212112222122121122112121222111122211211121111121211111111111111111111", "positions_angstrom": [[1.98, 3.914, 7.819], [7.871, 2.614, 7.937], [5.545, 5.747, 6.441], [5.536, 8.247, 10.286], [4.013, 0.08, 5.861], [1.37, 1.573, 11.959], [4.971, 4.032, 10.819], [0.551, 4.614, 11.627], [9.98, 6.447, 5.059], [9.003, 7.853, 16.419], [4.756, 4.007, 8.208], [2.399, 6.164, 15.881], [0.583, 4.335, 8.548], [7.156, 10.026, 9.474], [5.275, 7.414, 11.57], [0.914, 9.46, 8.798], [7.845, 2.907, 6.322], [9.494, 4.466, 12.192], [2.095, 10.435, 9.444], [8.814, 4.104, 5.8], [8.344, 1.584, 5.486], [6.611, 7.559, 8.118], [1.002, 4.284, 5.405], [5.262, 9.753, 6.477], [1.362, 9.98, 6.284], [8.335, 0.04, 6.008], [10.143, 5.045, 5.899], [9.113, 4.14, 13.75], [5.351, 8.254, 5.853], [3.345, 4.864, 16.347], [9.16, 2.503, 14.079], [2.798, 0.661, 8.112], [1.285, 5.788, 12.447], [10.04, 1.074, 14.229], [1.235, 3.188, 11.964], [9.176, 7.733, 5.697], [5.084, 4.227, 6.639], [10.095, 8.07, 6.994], [2.203, 3.553, 6.231], [0.196, 9.522, 7.35], [6.27, 3.27, 6.071], [4.989, 9.603, 8.064], [6.996, 0.866, 10.419], [9.394, 0.018, 7.264], [8.448, 1.666, 10.325], [5.792, 3.498, 9.513], [2.123, 1.965, 5.926], [4.856, 5.133, 11.964], [6.642, 0.472, 11.942], [0.104, 0.816, 12.719], [6.756, 10.362, 6.348], [8.835, 9.25, 5.08], [3.96, 6.442, 11.441], [9.066, 10.271, 14.701], [10.26, 2.956, 8.721], [2.582, 0.539, 6.513], [6.294, 7.138, 6.57], [2.986, 9.594, 10.472], [7.734, 7.048, 5.89], [6.263, 6.164, 12.015], [7.399, 4.013, 9.741], [8.975, 8.526, 14.963], [3.256, 5.041, 17.998], [4.659, 4.796, 13.49], [1.428, 1.104, 10.411], [10.331, 5.324, 7.502], [5.876, 1.874, 9.722], [0.65, 4.973, 10.043], [8.633, 2.894, 9.288], [7.686, 4.627, 14.359], [3.7, 4.014, 5.822], [6.128, 8.882, 8.959], [5.032, 10.182, 19.403], [1.838, 7.433, 22.413], [5.335, 0.75, 23.941], [0.087, 1.063, 22.115], [5.334, 3.557, 23.879], [8.801, 5.085, 19.777], [8.838, 2.183, 22.408], [8.858, 1.296, 18.504], [8.794, 10.262, 20.085], [1.835, 0.75, 23.936], [3.581, 3.743, 19.808], [0.761, 1.454, 15.233], [5.339, 8.81, 23.887], [5.339, 7.434, 22.418], [0.005, 0.096, 18.288], [1.969, 10.123, 19.887], [3.588, 10.098, 23.513], [1.868, 7.607, 20.316], [0.089, 10.1, 23.511], [10.302, 4.864, 14.657], [3.587, 1.064, 22.121], [8.838, 5.998, 23.938], [5.333, 5.996, 23.941], [7.092, 8.842, 21.936], [1.829, 1.093, 18.568], [0.087, 6.316, 22.119], [1.126, 6.594, 14.205], [5.325, 7.759, 20.284], [1.836, 5.996, 23.934], [3.587, 6.317, 22.118], [1.834, 3.557, 23.874], [7.087, 6.318, 22.126], [4.323, 10.222, 14.524], [3.581, 3.586, 21.924], [0.085, 4.846, 23.503], [3.549, 2.316, 18.365], [0.087, 8.837, 21.933], [5.33, 4.967, 19.664], [0.046, 3.937, 19.805], [3.584, 4.847, 23.505], [5.336, 2.182, 22.412], [6.91, 2.775, 18.369], [2.539, 3.55, 15.875], [7.089, 10.1, 23.517], [5.301, 2.44, 20.28], [1.836, 2.182, 22.405], [7.056, 9.187, 19.761], [1.841, 8.808, 23.882], [8.836, 3.558, 23.877], [0.082, 3.588, 21.92], [1.743, 6.434, 18.622], [5.424, 1.385, 18.32], [0.001, 9.142, 19.818], [0.386, 2.586, 18.328], [7.086, 3.591, 21.926], [7.088, 1.068, 22.127], [8.839, 8.809, 23.89], [8.814, 2.392, 16.749], [5.39, 1.827, 16.308], [7.086, 4.848, 23.51], [7.071, 4.027, 19.89], [3.615, 8.841, 19.875], [8.879, 7.742, 20.163], [8.842, 0.751, 23.938], [8.854, 6.727, 18.193], [1.888, 2.406, 20.311], [1.806, 4.973, 20.044], [2.343, 8.179, 14.103], [8.88, 2.516, 20.183], [3.596, 8.84, 21.931], [7.133, 7.85, 18.338], [8.839, 7.436, 22.418], [7.527, 8.236, 14.262], [2.646, 1.147, 12.887], [0.231, 7.768, 18.344], [0.213, 3.413, 16.303], [6.113, 6.335, 14.437], [5.23, 7.594, 15.98], [0.144, 5.212, 17.963], [3.238, 1.51, 15.247], [3.354, 7.765, 18.149], [5.455, 6.513, 17.962], [6.935, 3.479, 16.256], [4.967, 4.919, 16.133], [2.805, 0.164, 16.986], [3.179, 9.515, 12.602], [5.17, 8.401, 12.841], [7.168, 0.199, 18.227], [6.404, 10.042, 13.835], [3.421, 8.654, 15.99], [7.407, 5.364, 17.484], [10.153, 7.853, 14.092]]}, "structure_after_r2SCAN": {"cell_angstrom": [10.5, 10.5, 29.0], "elements": "O O O O O Si O Si O O O O Si O Si O Si O Si O O O O Si O Si Si Si O Si O O O Si O Si Si O Si Si O O Si O O Si O Si O O O O O O O Si Si O O O O Si O O O O O O Si O O Si O Hf O O O O Hf Hf O O Hf O O Hf O O Hf O Hf O O O O O Hf O Hf O O O O O O O Hf O O O Hf Hf Hf O O Hf O Hf Hf O O O Hf Hf Hf O O O O O O Hf Hf Hf O O Hf O O O O O O Hf O O O Y Y O O Y O Y Y O O Y O O Y Y O O", "tags": "00010111010101100110000000010110111000000010110111001100010111111011110112222121121122112121222212112222122121122112121222111122211211121111121211111111111111111111", "positions_angstrom": [[1.98, 3.914, 7.819], [7.871, 2.614, 7.937], [5.545, 5.747, 6.441], [5.608, 8.374, 10.312], [4.013, 0.08, 5.861], [1.411, 1.627, 11.885], [4.959, 3.973, 10.803], [0.629, 4.677, 11.564], [9.98, 6.447, 5.059], [9.151, 7.88, 16.194], [4.756, 4.007, 8.208], [2.478, 6.288, 15.737], [0.583, 4.335, 8.548], [7.218, 10.056, 9.377], [5.32, 7.408, 11.491], [0.914, 9.46, 8.798], [7.845, 2.907, 6.322], [9.555, 4.568, 12.066], [2.094, 10.439, 9.416], [8.814, 4.104, 5.8], [8.344, 1.584, 5.486], [6.611, 7.559, 8.118], [1.002, 4.284, 5.405], [5.262, 9.753, 6.477], [1.362, 9.98, 6.284], [8.335, 0.04, 6.008], [10.143, 5.045, 5.899], [9.162, 4.256, 13.615], [5.351, 8.254, 5.853], [3.445, 4.985, 16.158], [9.245, 2.621, 13.94], [2.798, 0.661, 8.112], [1.398, 5.838, 12.366], [10.094, 1.173, 14.126], [1.282, 3.241, 11.91], [9.176, 7.733, 5.697], [5.084, 4.227, 6.639], [10.095, 8.07, 6.994], [2.203, 3.553, 6.231], [0.196, 9.522, 7.35], [6.27, 3.27, 6.071], [4.989, 9.603, 8.064], [7.016, 0.864, 10.351], [9.394, 0.018, 7.264], [8.455, 1.679, 10.321], [5.793, 3.483, 9.491], [2.123, 1.965, 5.926], [4.857, 5.145, 11.869], [6.619, 0.447, 11.858], [0.145, 0.876, 12.626], [6.756, 10.362, 6.348], [8.835, 9.25, 5.08], [4.009, 6.454, 11.273], [9.13, 10.356, 14.589], [10.26, 2.956, 8.721], [2.582, 0.539, 6.513], [6.294, 7.138, 6.57], [3.02, 9.593, 10.395], [7.734, 7.048, 5.89], [6.293, 6.137, 11.888], [7.393, 4.014, 9.738], [9.081, 8.6, 14.763], [3.355, 5.154, 17.806], [4.627, 4.883, 13.405], [1.457, 1.132, 10.355], [10.331, 5.324, 7.502], [5.884, 1.857, 9.666], [0.715, 5.028, 9.992], [8.631, 2.908, 9.284], [7.727, 4.732, 14.196], [3.7, 4.014, 5.822], [6.165, 8.91, 8.928], [5.135, 10.315, 19.181], [1.944, 7.593, 22.171], [5.442, 0.91, 23.699], [0.194, 1.224, 21.872], [5.441, 3.717, 23.637], [8.939, 5.24, 19.61], [8.945, 2.343, 22.166], [8.954, 1.429, 18.279], [8.898, 10.406, 19.853], [1.942, 0.91, 23.694], [3.69, 3.882, 19.576], [0.832, 1.552, 15.109], [5.446, 8.97, 23.645], [5.445, 7.594, 22.176], [0.111, 0.226, 18.059], [2.079, 10.276, 19.659], [3.695, 10.259, 23.27], [1.972, 7.762, 20.08], [0.196, 10.261, 23.268], [10.332, 5.016, 14.517], [3.694, 1.225, 21.879], [8.945, 6.158, 23.696], [5.44, 6.157, 23.699], [7.198, 9.002, 21.694], [1.927, 1.237, 18.346], [0.194, 6.477, 21.877], [1.197, 6.712, 14.07], [5.432, 7.901, 20.032], [1.943, 6.157, 23.692], [3.694, 6.477, 21.876], [1.94, 3.718, 23.632], [7.194, 6.478, 21.884], [4.415, 10.313, 14.374], [3.688, 3.747, 21.682], [0.192, 5.006, 23.261], [3.653, 2.457, 18.13], [0.194, 8.998, 21.691], [5.429, 5.096, 19.472], [0.16, 4.075, 19.579], [3.69, 5.007, 23.263], [5.443, 2.343, 22.17], [7.011, 2.866, 18.16], [2.639, 3.678, 15.671], [7.195, 10.26, 23.275], [5.395, 2.566, 20.044], [1.943, 2.342, 22.163], [7.161, 9.326, 19.52], [1.947, 8.968, 23.64], [8.943, 3.719, 23.635], [0.189, 3.748, 21.678], [1.844, 6.563, 18.4], [5.513, 1.509, 18.106], [0.112, 9.288, 19.584], [0.477, 2.71, 18.111], [7.192, 3.751, 21.684], [7.194, 1.228, 21.885], [8.946, 8.97, 23.648], [8.909, 2.531, 16.547], [5.494, 1.945, 16.084], [7.192, 5.008, 23.268], [7.197, 4.183, 19.629], [3.711, 8.988, 19.644], [8.981, 7.895, 19.942], [8.949, 0.911, 23.696], [8.963, 6.841, 18.013], [1.991, 2.553, 20.072], [1.908, 5.123, 19.834], [2.415, 8.293, 13.955], [8.978, 2.667, 19.948], [3.703, 9.001, 21.689], [7.266, 7.991, 18.099], [8.945, 7.596, 22.176], [7.635, 8.272, 14.095], [2.701, 1.21, 12.792], [0.334, 7.896, 18.133], [0.318, 3.54, 16.102], [6.147, 6.441, 14.279], [5.347, 7.753, 15.822], [0.242, 5.331, 17.751], [3.353, 1.632, 15.058], [3.461, 7.883, 17.942], [5.556, 6.664, 17.804], [7.011, 3.607, 16.077], [5.07, 5.071, 15.977], [2.942, 0.288, 16.805], [3.308, 9.595, 12.479], [5.217, 8.313, 12.83], [7.268, 0.318, 17.993], [6.482, 10.057, 13.761], [3.511, 8.772, 15.816], [7.483, 5.437, 17.418], [10.248, 7.985, 13.844]]}, "run_times": ["melt and quench of 2 cells with the learned potential PET-MAD, 64 runs (164 atoms): 2,638 to 8,267 s each on 4 vCPUs (AMD EPYC, Intel Xeon).", "r²SCAN relaxation, 128 runs (164 atoms): 107 to 719 s each on 16 vCPUs (AMD EPYC, Intel Xeon).", "HSE06 single point, 4 runs (164 atoms): 399 to 619 s each on 16 vCPUs (AMD EPYC, Intel Xeon)."]}